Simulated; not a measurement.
{"formula": "Mn5SnO8", "space_group": "C2", "property": "magnetic ordering temperature, exchange couplings and magnons", "method": {"name": "r²SCAN linear response, with a classical Monte Carlo", "program": "The DFT code and UppASD 6.0.2"}, "notes": ["These values belong to the calculated collinear order, which may well not be the real one, and another order would have others.", "The spins are turned slightly, with all the electrons free to relax, and the energy is mapped on E = −Σ J e·e over pairs of unit vectors, so a positive J favours parallel spins.", "The response leaves out the U with which the crystal was relaxed.", "The model leaves out anisotropy, which can hold a collinear order against a small gain.", "The Curie–Weiss temperature is much rougher than an ordering temperature, and can have the wrong sign where couplings compete.", "A coupling's neighbours are the number of such pairs that an atom of its first site has, on average.", "An element's sites are numbered as they come in the structure.", "The values leave out spin–orbit coupling.", "The remaining notes are on the crystal's structure and ground state.", "In our tests on oxides, the gap in r²SCAN with a U missed measured ones by 0.5 eV on average, and was about as often too wide as too narrow.", "r²SCAN+U can choose the wrong magnetic order, or give one to a crystal that really has none."], "caution": "Some of these results are doubtful; see the notes after them.", "values": {"neel_temperature_K": null, "mean_field_temperature_K": null, "curie_weiss_temperature_K": -399, "model_keeps_the_order": false, "magnon_bandwidth_meV": null, "mean_spins_with_what_they_induce_μB": {"Mn1": 4.75, "Mn2": 4.86, "Mn3": 4.01}, "chief_couplings": [{"pair": "Mn2–Mn3", "distance_Å": 2.92, "neighbours": 1, "spins": "opposed", "J_meV": -20.7}, {"pair": "Mn2–Mn3", "distance_Å": 3.03, "neighbours": 1, "spins": "parallel", "J_meV": -5.5}, {"pair": "Mn2–Mn3", "distance_Å": 3.12, "neighbours": 1, "spins": "parallel", "J_meV": 3.6}, {"pair": "Mn2–Mn3", "distance_Å": 3.23, "neighbours": 1, "spins": "parallel", "J_meV": -3.7}, {"pair": "Mn2–Mn2", "distance_Å": 2.99, "neighbours": 1, "spins": "opposed", "J_meV": -17.6}, {"pair": "Mn2–Mn2", "distance_Å": 3.16, "neighbours": 1, "spins": "parallel", "J_meV": -5.7}, {"pair": "Mn3–Mn3", "distance_Å": 3.03, "neighbours": 1, "spins": "opposed", "J_meV": -6.8}, {"pair": "Mn1–Mn3", "distance_Å": 3.5, "neighbours": 2, "spins": "opposed", "J_meV": -10.8}, {"pair": "Mn1–Mn3", "distance_Å": 3.69, "neighbours": 2, "spins": "opposed", "J_meV": -11.6}, {"pair": "Mn1–Mn2", "distance_Å": 3.5, "neighbours": 2, "spins": "parallel", "J_meV": -15.2}, {"pair": "Mn1–Mn2", "distance_Å": 3.65, "neighbours": 2, "spins": "opposed", "J_meV": -14.0}, {"pair": "Mn1–Mn2", "distance_Å": 3.75, "neighbours": 2, "spins": "opposed", "J_meV": -11.6}]}, "structure": {"cell": {"a": 8.49, "b": 8.601, "c": 6.148, "beta": 132.31}, "sites": [["Mn", "2a", 0, 0, 0], ["Mn", "4c", 0.006, 0.3819, 0.7483], ["Mn", "4c", 0.2412, 0.1397, 0.7362], ["Sn", "2b", 0, 0.7748, 0.5], ["O", "4c", 0.0233, 0.1358, 0.7513], ["O", "4c", 0.0235, 0.6337, 0.2652], ["O", "4c", 0.2402, 0.4064, 0.2339], ["O", "4c", 0.2398, 0.3595, 0.7238]], "relaxed_in": "r²SCAN+U (U = 1.7 eV on Mn)", "starting_structure": "a calculated one from the Materials Project"}, "ground_state": {"method": "r²SCAN+U", "program": "dft", "energy_above_hull_meV_per_atom": 81, "magnetic_order": "antiferromagnetic"}, "notes_on_the_results": {"notes": ["In this calculation it has a gap of only 0.06 eV. That is judged on a k-mesh, between whose points so narrow a gap may close. The moments on O2 (0.10 μB) and O3 (0.11 μB) count as induced, and not as spins. Induced moments are by Hirshfeld's partitioning.", "All of one atom's couplings add up to: Mn1 +65.3, Mn2 +43.8, Mn3 +44.0 meV. In such a sum each counts as positive where it favours this order. The model fades them out between 7 and 14 Å, and each sum is of the faded ones, though the chief couplings are given whole. In the model, parallel spins lie 74 meV per spin above this order, with the structure held.", "Cooled in UppASD, the model ends in a spiral or canted state, 1.7 meV per spin below this order. That gain is 6.6% of the cooled state's energy. In that state the Mn1–Mn3 pairs at 3.50 Å that are opposed in this order have a mean cosine of −0.25, and the Mn1–Mn2 pairs at 3.50 Å that are parallel in this order have a mean cosine of 0.00.", "In a classical Monte Carlo (UppASD) the cooled state orders at 91 K, against 202 K in mean field. Since that state isn't the collinear order that was calculated, neither of its temperatures is given as a value. Couplings from small turns may not hold so far from the calculated order, so they suggest only that turning some spins would lower it.", "The response is on a k-mesh of 256 points, with a smearing of 0.1 eV. The DFT code warned that this smearing is too wide for a gap on that mesh, so the couplings may be far from those at 0 K.", "With the same couplings, quantum spins that all had one S would have mean-field and Curie–Weiss temperatures (S + 1)/S times as large as these classical ones. But the model's moments differ in size, and if the real spins do too, no such factor holds.", "For Cr, Mn, Fe and Ni, r²SCAN's couplings are usually too strong (judging by Alaei et al., arXiv:2504.15764). Classical spins order too low, which partly hides that in the temperature.", "The remaining notes are on the crystal's structure and ground state.", "Another structure of this formula, one built by analogy in space group R-3m, lies 45 meV per atom below the crystal."]}, "run_times": {"this_property": ["r²SCAN single point (28 atoms, 60 k-points, spin-polarised, light settings): 39 s on 16 vCPUs (AMD EPYC).", "r²SCAN single point with exchange couplings (28 atoms, 256 k-points, spin-polarised): 9.1 min on 60 vCPUs (Intel Xeon).", "UppASD, classical Heisenberg Monte Carlo temperature scan with the model's ground state (10 spins and 1,758 couplings per cell, supercells of some thousands of spins): 3.2 min on 2 vCPUs (AMD EPYC).", "Together these used 9.4 vCPU-hours."]}}